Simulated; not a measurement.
{"formula": "Mg2Pt5GaB2", "space_group": "P4/mbm", "property": "orbital make-up of the electronic states", "method": {"name": "r²SCAN, with Löwdin's projections of the states", "program": "our DFT code", "known_error": "In our tests on 61 crystals, our DFT code and VASP agreed within 0.05 eV on a centre and 1 point on a share nine times in ten, but another choice of orbitals often changes a share by 10 to 60% of itself, and typically moves a centre by 0.1 eV, or by 0.3 for an early metal's d and 0.7 for a metal's p."}, "notes": ["Our DFT code projects the states on free atoms' orbitals, made orthogonal by Löwdin's method, and our own script averages over energy, so counts and shares are approximate.", "A shell's centre is the mean energy of the middle 80% of its filled states, over all its element's atoms, and its marks are the means around their 10% and 90% points. Its count includes its share of the bonds, so a formally empty shell has one too.", "Energies are from the Fermi level, and states are counted down to −12 eV, or −17 for Ga 4s, Ga 4p and B 2p. A shell may have gaps between its marks, so its centre is a mean and needn't be a level. Weight in a distant band can pull a mark far out, and the centre too.", "Densities of states are of both spins, and are converged to about 5%, except beside narrow peaks and in dips. Those at the Fermi level are averaged over about 0.1 eV, so beside a steep edge they take in its tail.", "The rest of the states lies in shells that aren't named, such as most elements' outer s, or in no orbital, as between the atoms. Most metals' empty p shells aren't projected on, so their neighbours' counts and shares take in part of that weight.", "These states are calculated without spin–orbit coupling, which would split Pt 5d."], "structure": {"cell": {"a": 9.24, "c": 3.204}, "sites": [["Mg", "4g", 0.1746, 0.6746, 0], ["Pt", "2c", 0, 0.5, 0.5], ["Pt", "8j", 0.0737, 0.2136, 0.5], ["Ga", "2a", 0, 0, 0], ["B", "4g", 0.3744, 0.8744, 0]], "relaxed_in": "r²SCAN", "starting_structure": "a calculated one from the Alexandria database"}, "values": {"filled_shells": {"Pt 5d": {"electrons_per_atom": 9.0, "centre_eV": -4.51, "lower_mark_eV": -7.1, "upper_mark_eV": -2.3}, "Ga 4s": {"electrons_per_atom": 1.2, "centre_eV": -8.16, "lower_mark_eV": -10.4, "upper_mark_eV": -3.5}, "Ga 4p": {"electrons_per_atom": 2.6, "centre_eV": -4.55, "lower_mark_eV": -8.5, "upper_mark_eV": -0.9}, "B 2p": {"electrons_per_atom": 2.7, "centre_eV": -5.76, "lower_mark_eV": -8.4, "upper_mark_eV": -1.6}}, "states_at_the_fermi_level_per_eV_per_atom": 0.33, "mean_states_per_eV_per_atom_in_ranges_from_the_fermi_level": {"−1.5 to 0 eV": 0.24, "−0.3 to 0 eV": 0.31, "0 to 0.3 eV": 0.42, "0 to 1.5 eV": 0.32}, "shares_at_the_fermi_level_percent": {"Pt 5d": 45, "B 2p": 19, "Ga 4p": 9, "Ga 4s": 2, "the rest": 25}, "states_at_the_fermi_level_per_eV_per_atom_of_its_element": {"Pt 5d": 0.29, "Ga 4s": 0.062, "Ga 4p": 0.3, "B 2p": 0.3}}, "ground_state": {"method": "r²SCAN", "program": "our DFT code", "energy_above_hull_meV_per_atom": 55, "magnetic_order": "none"}, "notes_on_the_results": {"notes": ["Within 1.5 eV of the Fermi level the density of states, per eV and atom and averaged over about 0.1 eV, is highest (0.46) at +0.20 eV. It stays above half of that from −0.53 to +1.18 eV. Within 1.5 eV of the Fermi level it is lowest (0.15) at −0.80 eV."]}, "run_times": {"this_property": ["Our DFT code, r²SCAN single point with density of states (20 atoms, 176 k-points, 980-point k-mesh for the density of states): 55 s on 16 vCPUs (Intel Xeon)."]}}